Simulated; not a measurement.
{"formula": "YAg2", "space_group": "I4/mmm", "property": "relaxed structure and ground state", "method": {"name": "PBE", "program": "dft", "in_general": "The crystal is relaxed with density functional theory in a plane-wave PAW code, using PBE, a GGA functional, with spin. DFT starts from a learned potential's guess (PET-MAD or PET-OMat) where that lies near the starting structure, and from the starting structure too where the guess goes far. A few collinear magnetic orders are tried wherever a moment survives, and the relaxation keeps the starting symmetry unless such an order lowers it. All this is at 0 K, for perfectly ordered crystals, without zero-point energy, spin–orbit coupling, a Hubbard U or long-range dispersion forces."}, "values": {"volume_Å3_per_atom": 21.71, "density_g_per_cm3": 7.77, "formation_energy_eV_per_atom": -0.346, "band_gap_eV": 0.0, "magnetic_order": "none"}, "structure": {"cell": {"a": 3.749, "c": 9.269}, "sites": [["Y", "2a", 0, 0, 0], ["Ag", "4e", 0, 0, 0.3303]], "relaxed_in": "PBE", "starting_structure": "a calculated one from the Materials Project", "before_relaxation": {"space_group": "I4/mmm", "cell": {"a": 3.72, "c": 9.217}, "sites": [["Y", "2a", 0, 0, 0], ["Ag", "4e", 0, 0, 0.3293]]}}, "notes_on_the_results": {"notes": ["Relaxed YAg₂: space group I4/mmm, 3 atoms in the primitive cell, 21.71 Å³ per atom, 7.77 g/cm³", "Neighbours: Y has 10 Ag (2 at 3.06 and 8 at 3.08 Å). Ag has 5 Ag (4 at 3.04 and 1 at 3.15 Å) and 5 Y (1 at 3.06 and 4 at 3.08 Å). The shortest Y–Y distance is 3.75 Å.", "Formation energy: −0.346 eV per atom, from hcp Y (space group P6_3/mmc) and fcc Ag (space group Fm-3m).", "Magnetism: no moments. No lower state came from starting with parallel spins.", "Band gap (PBE): none, so it is a metal. The density of states at the Fermi level, averaged over about 0.1 eV, is 0.42 per eV per atom."]}, "run_times": {"this_calculation": ["PBE single point, 4 runs (3 atoms): from 4 s (147 k-points, spin-polarised) to 5 s (512 k-points, spin-polarised, light settings) on 4 vCPUs (AMD EPYC), summing to 17 s.", "PBE relaxation, 2 runs (3 atoms): 7 s (576 k-points, 7 steps) and 14 s (3,888 k-points, 4 steps) on 4 vCPUs (AMD EPYC).", "PBE single point with band energies (3 atoms, 864 k-points, bands at 284 k-points): 7 s on 4 vCPUs (AMD EPYC).", "Together these used 3.0 vCPU-minutes."]}}